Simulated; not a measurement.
{"what": "the N 1s, Si 2p and O 1s XPS lines at a defect", "defect": "a dangling bond on Si, backed by three Si (a model of the Pb1 centre)", "passivant": "N in place of the Si", "place": "0.7 Å into the Si from interface 2, Si(001) under SiO₂", "stack": "SiO₂ on Si(001)", "series": ["XPS lines: one dangling bond's passivants (at H136, a dangling bond on Si, backed by three Si (a model of the Pb1 centre)) in a stack of SiO₂ on Si(001), by the passivant"], "model": "The clean cell has 258 atoms and is 12.2 × 12.2 Å in the plane. It repeats 18 Å of Si and 12 Å of amorphous SiO₂, with no vacuum. In the plane the Si has r²SCAN's lattice constant (a = 5.444 Å). The film is one small, fully bonded network of about 2.3 g/cm³, which stands in for the glass. The channel's atoms with one, two and three bonds to O number 2, 6 and 2 at interface 1, and 4, 5 and 2 at interface 2. The cell is one of 48 networks that were annealed by switching bonds under a model of springs, with six H atoms on chosen sorts of site. The learned potential PET-MAD relaxed the lowest, and r²SCAN chose among eight for a low energy, a clean gap, a small field in the channel and a usual density. The cell was aged until 47 anneals and pushes with PET-MAD proposed nothing that r²SCAN put 0.01 eV lower. r²SCAN then relaxed its atoms and its period. A real interface has many local structures, and this is only one.", "method": "XPS binding energies by ΔSCF in VASP 6.6.1, with plane waves to 420 eV and PAW potentials, in the screened hybrid HSE06, the meta-GGA r²SCAN and the GGA PBEsol, each self-consistent. A binding energy is the total energy with one core electron taken from one atom, less the ground state's, with the atoms held. The valence electrons relax about the hole. The hole is spherical and has no spin, and the other core electrons are frozen, so there are no multiplets, spin–orbit splittings, satellites or widths. The structures were relaxed beforehand in our DFT code's HSE06. The runs have the one k-point (¼, ¼, ¼). The electron leaves the cell, and the hole's periodic images are removed by this study's own solution of Komsa and Pasquarello's model, with the layers' calculated optical permittivities. That leaves a lone hole at its nearest interface, with the thick layer on each side going on for ever, and with any layer of under 8.5 Å between them as it is. No layer has free carriers. The defect has the lowest form that a search found near its site, from starts that were built by rule or proposed by learned potentials. It's named as it was built, and its bonds show what it became. Only a few of the added and near atoms have a hole. Most near ones were picked for a bond to an added atom or for the largest change of their potential in our DFT code, so they aren't typical. Each charge has the spin that a search for lower electronic states found in our DFT code, and keeps it with the hole. Of the charges that stayed at the defect, those given are up to three that HSE06 has lowest as the Fermi level crosses the gap of Si, with the one at its top, and the neutral one of a bare O vacancy. None under −4 was tried, and those over +4 only for some impurities and added protons. The defect's own images are removed by that model too, with static permittivities, and its cell is lined up with the clean stack at the far atoms. The PAW files are H, N, O and Si_GW. VASP's warning from BRMIX comes once, as a charged cell's run starts from neutral atoms' densities, and is harmless there. Where mixing didn't settle, a run went on by direct minimisation, and any error from FEXCP is that first try's.", "known_errors": "Against measurements, this study's HSE06 values (r²SCAN's at metals) were off on average by 0.32 eV (28.4%) in 55 shifts of atoms at interfaces or defects (with the right sign in 50 of the 51 of 0.3 eV or more), 0.33 eV (12.1%) in 16 shifts between layers (with the right sign in 16 of the 16 of 0.3 eV or more) and 0.42 eV (42% of a typical shift of 1 eV) in 38 lines counted from another element's or from a metal's Fermi level. Our marks are 25% with nine right signs in ten for each of the first two groups, and 0.5 eV for the third. By those, the first misses. Without GeO₂'s values, whose miss led us to change Ge's PAW file, the first group was 0.29 eV (26.6%) off, and the first misses. 49 more measured values have no calculated one. A measured peak's assignment to a bonding is itself often inferred, and some were measured on another shell, as Ga's and Ge's 3d. Of the shifts in the first two groups, Si's 36 were 0.20 eV (10.8%) off; O's 12 were 0.50 eV (32.1%) off. As a test of the frozen core, HSE06's shifts between gas molecules were set against all-electron ΔSCF in PySCF: N 1s was, on average over 5 shifts, 0.07 eV (2%) off; Si 2p was, on average over 5 shifts, 0.26 eV (12%) too large; O 1s was, on average over 15 shifts, 0.02 eV (1%) off. In r²SCAN, a cell of twice the area moved six shifts in three clean stacks by up to 0.04 eV (4% of a shift of 1 eV), and a 4 × 4 mesh of k-points by up to 0.01. A shift between two layers includes this model's interface dipole. Its error can only be judged from the band offsets, which have the functional's own error too. In our DFT code's HSE06 its barrier for holes from Si into amorphous SiO₂, as a mean over its interfaces, is 0.74 eV (17%) under the median of 4 laboratories' measurements. Over this study's defects the size checks average 0.02, 0.03 and 0.07 eV at charges 0, ±1 and ±2 (about 9, 3 and 6% of the initial-state changes), though far-reaching forms have none. At ±3 and ±4, where few have one, the correction for the defect's images averages 0.4 eV (25%). No higher charge has one, so those are the least sure. ", "conventions": "A shift is positive where the binding energy is higher, and counts from a layer's mean line in the clean stack: Si 2p from that of the Si and O 1s from that of the amorphous SiO₂. A mean line is that of the layer's regular inner atoms, with their mean initial state and the mean screening of up to three of them. A shift's initial-state part is that of the core's Kohn–Sham level in the ground state, and its final-state part is the rest, which comes from how the hole is screened. Each binding energy is calculated as a difference from the same line in a gas, and put on an absolute scale by the measured N 1s at 405.56 eV in NH₃ (as given in Huang, J. Chem. Theory Comput., 20, 7990, 2024), Si 2p at 107.3 eV in SiH₄ (as given in Ozaki, arXiv:1607.05544, 2016) and O 1s at 539.9 eV in H₂O (as given in Huang, J. Chem. Theory Comput., 20, 7990, 2024). A shift uses no measured value. The valence edge of Si is its bulk's, at the layer's middle in the clean stack, in each functional's own bands, and a crystal's includes spin–orbit coupling. Its distance from this cell's last filled level is our DFT code's, with r²SCAN's for PBEsol. A measurement from the Fermi level is higher by that level's height over the edge. An IAO charge is an atom's charge in our DFT code's intrinsic atomic orbitals, in HSE06, without the hole. Atoms keep their numbers in the clean stack. A depth counts from the plane that divides two layers, which an interface's own atoms can lie on either side of. Both interfaces are Si(001) under SiO₂. Added atoms follow the last. A change is an atom's binding energy with the defect, less its own in the clean stack. Places in Å count from the defect's centre, with z across the layers.", "mean_lines_of_the_clean_stack": [{"line": "Si 2p", "layer": "Si", "inner_atoms": 90, "of_which_a_hole_counts_in_the_mean": 1, "shift_eV": "the zero", "Si 2p binding energy from the valence edge of Si, eV": {"HSE06": 99.15, "r²SCAN": 99.29, "PBEsol": 99.62}, "standard_deviation_of_their_initial_state_shifts_in_PBEsol_eV": 0.07, "slope_of_the_layer's_initial_state_shifts_along_z_in_PBEsol_eV_per_nm": 0.03, "part of the line that is screening by the other layers, in the continuum model, eV": 0.02}, {"line": "Si 2p", "layer": "amorphous SiO₂", "inner_atoms": 23, "of_which_a_hole_counts_in_the_mean": 3, "shift_eV": {"HSE06": 4.09, "r²SCAN": 4.21, "PBEsol": 3.82}, "Si 2p binding energy from the valence edge of Si, eV": {"HSE06": 103.24, "r²SCAN": 103.5, "PBEsol": 103.43}, "standard_deviation_of_their_initial_state_shifts_in_PBEsol_eV": 0.13, "slope_of_the_layer's_initial_state_shifts_along_z_in_PBEsol_eV_per_nm": 0.11, "part of the line that is screening by the other layers, in the continuum model, eV": -0.22}, {"line": "O 1s", "layer": "amorphous SiO₂", "inner_atoms": 42, "of_which_a_hole_counts_in_the_mean": 3, "shift_eV": "the zero", "O 1s binding energy from the valence edge of Si, eV": {"HSE06": 532.3, "r²SCAN": 532.63, "PBEsol": 532.79}, "standard_deviation_of_their_initial_state_shifts_in_PBEsol_eV": 0.1, "slope_of_the_layer's_initial_state_shifts_along_z_in_PBEsol_eV_per_nm": 0.11, "part of the line that is screening by the other layers, in the continuum model, eV": -0.22}], "the_same_atoms_in_the_clean_stack": [{"atom": "Si17", "place": "2.0 Å into the Si from interface 2", "bonds_angstrom": {"Si28": 2.343, "Si7": 2.349, "Si4": 2.359, "Si23": 2.392}, "iao_charge": -0.1, "Si 2p shift, eV": {"HSE06": -0.06, "r²SCAN": -0.07, "PBEsol": -0.07}, "parts_of_PBEsol's_shift_eV": {"initial_state": -0.18, "final_state": 0.11}}, {"atom": "O209", "place": "1.8 Å into the amorphous SiO₂ from interface 2", "bonds_angstrom": {"Si170": 1.613, "Si144": 1.627}, "bond_angles_degrees": [146], "iao_charge": -0.92, "O 1s shift, eV": {"HSE06": -0.59, "r²SCAN": -0.6, "PBEsol": -0.59}, "parts_of_PBEsol's_shift_eV": {"initial_state": 0.05, "final_state": -0.64}}], "with_the_defect": [{"charge": "0", "net_spin_moment_mu_B": 0, "Fermi levels at which our DFT code's HSE06 has it lowest of the charges that stayed at the defect, in eV over the valence edge of Si where that layer comes nearest, in a gap of 1.13 eV": [0.0, 1.13], "place": "1.2 Å into the Si from interface 2", "new_bonds_angstrom": {"Si8–N259": 1.79, "Si16–N259": 1.85, "Si17–N259": 1.83}, "atoms_with_a_hole": [{"atom": "N259", "which": "added", "place": "1.2 Å into the Si from interface 2", "bonds_angstrom": {"Si8": 1.786, "Si17": 1.832, "Si16": 1.848}, "bond_angles_degrees": [115, 118, 120], "iao_charge": -1.02, "N 1s binding energy from the valence edge of Si, eV": {"HSE06": 397.32, "r²SCAN": 397.5, "PBEsol": 397.75}}, {"atom": "Si17", "which": "bonded to the added N", "place": "1.9 Å into the Si from interface 2", "bonds_angstrom": {"N259": 1.832, "Si28": 2.358, "Si4": 2.449, "Si23": 2.45}, "iao_charge": 0.35, "Si 2p shift, eV": {"HSE06": 0.92, "r²SCAN": 0.89, "PBEsol": 0.79}, "parts_of_PBEsol's_shift_eV": {"initial_state": 0.65, "final_state": 0.14}, "change_eV": {"HSE06": 0.99, "r²SCAN": 0.96, "PBEsol": 0.86}, "parts_of_PBEsol's_change_eV": {"initial_state": 0.83, "final_state": 0.03}}, {"atom": "O209", "which": "3.9 Å from the defect's centre", "place": "1.8 Å into the amorphous SiO₂ from interface 2", "bonds_angstrom": {"Si170": 1.615, "Si144": 1.627}, "bond_angles_degrees": [144], "iao_charge": -0.92, "O 1s shift, eV": {"HSE06": -0.64, "r²SCAN": -0.65, "PBEsol": -0.64}, "parts_of_PBEsol's_shift_eV": {"initial_state": -0.04, "final_state": -0.6}, "change_eV": {"HSE06": -0.05, "r²SCAN": -0.05, "PBEsol": -0.05}, "parts_of_PBEsol's_change_eV": {"initial_state": -0.09, "final_state": 0.04}}], "near_atoms_angstrom": {"N259": [0.0, 0.0, 0.0], "Si8": [1.54, 0.5, -0.76], "Si17": [-1.0, 1.35, 0.73], "Si16": [-0.08, -1.69, 0.74], "O135": [2.71, -0.54, -0.45], "O134": [2.08, 1.9, -0.16], "O235": [1.65, 0.69, -2.36], "Si27": [1.7, -1.55, 2.28], "Si28": [0.45, 2.24, 2.36], "Si23": [-3.07, 0.86, 1.95], "Si37": [1.13, 0.35, 3.58], "Si25": [-1.97, -2.51, 2.02], "Si20": [3.51, -1.2, 0.84], "Si6": [0.1, -3.8, -0.46], "Si4": [-1.94, 3.29, -0.45], "Si19": [2.22, 2.98, 1.06], "O209": [1.04, -2.23, -2.99]}, "PBEsol's initial-state changes of the near atoms' lines, with no hole, eV": {"Si8 2p": 0.34, "Si17 2p": 0.83, "Si16 2p": 0.81, "O135 1s": -0.03, "O134 1s": -0.05, "O235 1s": -0.1, "Si27 2p": -0.15, "Si28 2p": -0.13, "Si23 2p": 0.08, "Si37 2p": -0.05, "Si25 2p": 0.11, "Si20 2p": 0.01, "Si6 2p": 0.14, "Si4 2p": 0.16, "Si19 2p": 0.07, "O209 1s": -0.09}}], "agreement_of_the_functionals_on_the_changes": {"margin": 0.1, "all methods": {"on_each_atom's_sign": {"agree": 1, "disagree": 0, "too_close_to_tell": 1}, "on_each_pair's_order": {"agree": 1, "disagree": 0}}, "r²SCAN against HSE06": {"on_each_atom's_sign": {"agree": 1, "disagree": 0, "too_close_to_tell": 1}, "on_each_pair's_order": {"agree": 1, "disagree": 0}, "mean_difference": -0.015, "mean_absolute_difference_as_percent_of_the_mean_size": 2.9, "mean_absolute_difference_in_changes_between_atoms_as_percent_of_their_mean_size": 2.9}, "PBEsol against HSE06": {"on_each_atom's_sign": {"agree": 1, "disagree": 0, "too_close_to_tell": 1}, "on_each_pair's_order": {"agree": 1, "disagree": 0}, "mean_difference": -0.065, "mean_absolute_difference_as_percent_of_the_mean_size": 12.5, "mean_absolute_difference_in_changes_between_atoms_as_percent_of_their_mean_size": 12.5}}, "median minutes for one hole on 32 CPUs, with each functional starting from the last one's orbitals": {"PBEsol": 4.2, "r²SCAN": 5.3, "HSE06": 20.6}, "run_times": ["single points of the ground state in VASP, in PBEsol, then r²SCAN, then HSE06, 2 runs (257 to 258 atoms): 2,171 to 2,517 s each on 32 vCPUs (AMD EPYC, Intel Xeon).", "single points with a core hole in VASP, in PBEsol, then r²SCAN, then HSE06, 12 runs (257 to 258 atoms): 1,111 to 2,900 s each on 32 vCPUs (AMD EPYC, Intel Xeon)."]}